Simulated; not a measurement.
{"what": "the N 1s, Ti 2p, Hf 4f and O 1s XPS lines at a defect", "defect": "N in place of O", "place": "2.1 Å from the electrode's outer plane at interface 1", "stack": "amorphous HfO₂ between TiN(001) electrodes with 5.2 more O per nm²", "series": ["XPS lines: Impurities in place of O at interface 1, in a stack of amorphous HfO₂ between TiN(001) electrodes with 5.2 more O per nm², by the element", "XPS lines: N in place of O at the interface, for amorphous HfO₂ between electrodes, by the electrode"], "model": "The clean cell has 301 atoms and an area of 116 Å², with sides of 10.8 and 10.8 Å. It repeats the electrode and the oxide with no vacuum, so it's a shorted capacitor with two interfaces, whose outer planes of metal are 20.0 Å apart. The electrode is 5 atomic planes of rock-salt TiN(001). It has r²SCAN's lattice. The oxide has 6 O atoms beyond its formula for each interface. So thin a glass lies partly in layers along the electrodes. In r²SCAN this glass's bands lie about 0.3 eV higher in its middle than near its faces, which a charged defect feels. The learned potential PET-MAD melted the oxide and cooled it over 19 ps to its bulk's density, with springs that kept the electrode whole and the layers from mixing. r²SCAN took the lowest of 3 such stacks, tried 14 local disturbances on it (none of the last round lowered it by over 0.06 eV), and relaxed its atoms and period. It is one model, and a real interface has many structures. A barrier comes from a straight line through the oxide's inner potentials, extended towards the metal, though in a glass they can bend. ", "method": "XPS binding energies by ΔSCF in VASP 6.6.1, with plane waves to 420 eV and PAW potentials, in the meta-GGA r²SCAN, the meta-GGA LAK and the GGA PBEsol, each self-consistent. A binding energy is the total energy with one core electron taken from one atom, less the ground state's, with the atoms held. The valence electrons relax about the hole. The hole is spherical and has no spin, and the other core electrons are frozen, so there are no multiplets, spin–orbit splittings, satellites or widths. The structures were relaxed beforehand in our DFT code's r²SCAN. The runs have the one k-point (¼, ¼, 0), 0.2 eV of Gaussian smearing and no spin. The electron goes to the Fermi level, so the cell stays neutral. The hole's periodic images are removed by this study's own model of a Gaussian charge between grounded plates, with the oxide's calculated optical permittivity. The metal's electrons screen the hole, partly on its own atom, whose gain is counted in the bands within about 1 eV of the Fermi level. Holes are made only in the metal and within about 5.5 Å of it, since in so small a cell a further one and its images can pull the oxide's conduction band down to the Fermi level. The defect has the lowest form that a search found near its site, from starts that were built by rule or proposed by learned potentials. It's named as it was built, and its bonds show what it became. Only a few of the added and near atoms have a hole. Most near ones were picked for a bond to an added atom or for the largest change of their potential in our DFT code, so they aren't typical. The Fermi level sets its charge. Its own images are removed by that model too, with the static permittivity and a charge that is fitted to the far atoms' levels. The PAW files are Hf_sv_GW, N, O and Ti_sv. Where mixing didn't settle, a run went on by direct minimisation, and any error from FEXCP is that first try's.", "known_errors": "Against measurements, this study's HSE06 values (r²SCAN's at metals) were off on average by 0.32 eV (28.4%) in 55 shifts of atoms at interfaces or defects (with the right sign in 50 of the 51 of 0.3 eV or more), 0.33 eV (12.1%) in 16 shifts between layers (with the right sign in 16 of the 16 of 0.3 eV or more) and 0.42 eV (42% of a typical shift of 1 eV) in 38 lines counted from another element's or from a metal's Fermi level. Our marks are 25% with nine right signs in ten for each of the first two groups, and 0.5 eV for the third. By those, the first misses. Without GeO₂'s values, whose miss led us to change Ge's PAW file, the first group was 0.29 eV (26.6%) off, and the first misses. 49 more measured values have no calculated one. A measured peak's assignment to a bonding is itself often inferred, and some were measured on another shell, as Ga's and Ge's 3d. Of the shifts in the first two groups, O's 12 were 0.50 eV (32.1%) off. As a test of the frozen core, HSE06's shifts between gas molecules were set against all-electron ΔSCF in PySCF: N 1s was, on average over 5 shifts, 0.07 eV (2%) off; Ti 2p was, in one shift, 0.29 eV (7%) too large; Hf 4f was, on average over 3 shifts, 0.29 eV (21%) too large; O 1s was, on average over 15 shifts, 0.02 eV (1%) off. The oxide's binding energies include this model's interface dipole, and are probably too high: against 18 measurements, such stacks' barriers for electrons in our DFT code's HSE06 were 0.8 eV off on average (25%) with oxidised interfaces and 1.3 eV (42%) with stoichiometric ones, mostly too low. In r²SCAN, in two stacks on Ru, a 4 × 4 mesh of k-points lowered the metal's line by 0.12 to 0.13 eV, which can be most of a metal atom's shift, and six of the oxide's by up to 0.06 eV (6% of a shift of 1 eV). In four stacks, twice the area moved eight of the oxide's lines by −0.07 to +0.12 eV. It raised most those whose hole draws part of an electron into the oxide, as happens where the barrier is low. ", "notes": ["In r²SCAN this glass's bands lie about 0.3 eV higher in its middle than near its faces, which a charged defect feels. "], "conventions": "A shift is positive where the binding energy is higher, and counts from a layer's mean line in the clean stack: N 1s and Ti 2p from that of the electrode and Hf 4f and O 1s from that of the amorphous HfO₂. A mean line is that of the layer's regular inner atoms, with their mean initial state and the mean screening of up to three of them. In the oxide they are those 3 to 5.5 Å from the metal, which screens them more than it would a thick film, and so unevenly that this zero is uncertain by a few tenths of an eV. A shift's initial-state part is that of the core's Kohn–Sham level in the ground state, and its final-state part is the rest, which comes from how the hole is screened. Each binding energy is calculated as a difference from the same line in a gas, and put on an absolute scale by the measured N 1s at 405.56 eV in NH₃ (as given in Huang, J. Chem. Theory Comput., 20, 7990, 2024), Ti 2p₃/₂ at 465.4 eV in TiCl₄ (as given in Kahk, Faraday Discuss., 236, 364, 2022) and O 1s at 539.9 eV in H₂O (as given in Huang, J. Chem. Theory Comput., 20, 7990, 2024). A shift uses no measured value. Bader charges are our DFT code's, in r²SCAN, without the hole. Atoms keep their numbers in the clean stack. A depth counts from the plane that divides two layers, which an interface's own atoms can lie on either side of. Added atoms follow the last. A change is an atom's binding energy with the defect, less its own in the clean stack. Places in Å count from the defect's centre, with z across the layers.", "mean_lines_of_the_clean_stack": [{"line": "Ti 2p", "layer": "electrode", "inner_atoms": 13, "of_which_a_hole_counts_in_the_mean": 1, "shift_eV": "the zero", "Ti 2p₃/₂ binding energy from the Fermi level, eV": {"r²SCAN": 455.06, "LAK": 454.93, "PBEsol": 455.51}, "standard_deviation_of_their_initial_state_shifts_in_PBEsol_eV": 0.03}, {"line": "N 1s", "layer": "electrode", "inner_atoms": 13, "of_which_a_hole_counts_in_the_mean": 1, "shift_eV": "the zero", "N 1s binding energy from the Fermi level, eV": {"r²SCAN": 397.29, "LAK": 397.24, "PBEsol": 397.5}, "standard_deviation_of_their_initial_state_shifts_in_PBEsol_eV": 0.02}, {"line": "Hf 4f", "layer": "amorphous HfO₂", "inner_atoms": 15, "of_which_a_hole_counts_in_the_mean": 3, "shift_eV": "the zero", "Hf 4f binding energy from the Fermi level, less that of gaseous HfF₄ from the vacuum, eV": {"r²SCAN": -8.79, "LAK": -8.65, "PBEsol": -8.79}, "standard_deviation_of_their_initial_state_shifts_in_PBEsol_eV": 0.24, "part of the line that is screening by the other layers, in the continuum model, eV": -0.33}, {"line": "O 1s", "layer": "amorphous HfO₂", "inner_atoms": 31, "of_which_a_hole_counts_in_the_mean": 3, "shift_eV": "the zero", "O 1s binding energy from the Fermi level, eV": {"r²SCAN": 530.04, "LAK": 530.01, "PBEsol": 530.18}, "standard_deviation_of_their_initial_state_shifts_in_PBEsol_eV": 0.27, "part of the line that is screening by the other layers, in the continuum model, eV": -0.31}], "the_same_atoms_in_the_clean_stack": [{"atom": "Ti129", "place": "0.4 Å outside the electrode's outer plane at interface 1", "bonds_angstrom": {"O287": 1.729, "N122": 2.109, "N111": 2.136, "N121": 2.161, "N127": 2.252, "N99": 2.579}, "bader_charge": 2.05, "Ti 2p shift, eV": {"r²SCAN": 0.86, "LAK": 0.9, "PBEsol": 0.73}, "parts_of_PBEsol's_shift_eV": {"initial_state": 0.23, "final_state": 0.5}, "Ti 2p₃/₂ binding energy from the Fermi level, eV": {"r²SCAN": 455.92, "LAK": 455.83, "PBEsol": 456.23}}, {"atom": "Hf199", "place": "3.3 Å into the amorphous HfO₂ from the electrode's outer plane at interface 1", "bonds_angstrom": {"O209": 2.072, "O145": 2.215, "O287": 2.224, "O293": 2.229, "O236": 2.243, "O265": 2.248, "O294": 2.328, "O188": 2.416}, "bader_charge": 2.76, "Hf 4f shift, eV": {"r²SCAN": 0.61, "LAK": 0.61, "PBEsol": 0.57}, "parts_of_PBEsol's_shift_eV": {"initial_state": 0.76, "final_state": -0.19}, "Hf 4f binding energy from the Fermi level, less that of gaseous HfF₄ from the vacuum, eV": {"r²SCAN": -8.18, "LAK": -8.04, "PBEsol": -8.22}, "its_gain_of_electrons_with_the_hole_in_r²SCAN": 0.27}, {"atom": "O145", "place": "4.9 Å into the amorphous HfO₂ from the electrode's outer plane at interface 1", "bonds_angstrom": {"Hf134": 2.178, "Hf199": 2.215, "Hf157": 2.259, "Hf210": 2.319}, "bader_charge": -1.38, "O 1s shift, eV": {"r²SCAN": 0.18, "LAK": 0.19, "PBEsol": 0.17}, "parts_of_PBEsol's_shift_eV": {"initial_state": 0.22, "final_state": -0.05}, "O 1s binding energy from the Fermi level, eV": {"r²SCAN": 530.22, "LAK": 530.2, "PBEsol": 530.36}, "its_gain_of_electrons_with_the_hole_in_r²SCAN": 0.0}], "with_the_defect": [{"place": "2.1 Å into the amorphous HfO₂ from the electrode's outer plane at interface 1", "new_bonds_angstrom": {"N127–Hf164": 2.68, "Ti129–N302": 1.74, "Hf164–N302": 2.14, "Hf199–N302": 2.75}, "broken_bonds_angstrom": {"Hf164–O233": 3.18}, "atoms_with_a_hole": [{"atom": "N302", "which": "added", "place": "2.1 Å into the amorphous HfO₂ from the electrode's outer plane at interface 1", "bonds_angstrom": {"Ti129": 1.744, "Hf164": 2.136, "Hf199": 2.749}, "bond_angles_degrees": [108, 113, 138], "bader_charge": -1.41, "N 1s shift, eV": {"r²SCAN": -2.21, "LAK": -2.24, "PBEsol": -2.13}, "parts_of_PBEsol's_shift_eV": {"initial_state": -2.27, "final_state": 0.14}, "N 1s binding energy from the Fermi level, eV": {"r²SCAN": 395.08, "LAK": 394.99, "PBEsol": 395.37}, "its_gain_of_electrons_with_the_hole_in_r²SCAN": 0.0}, {"atom": "Ti129", "which": "bonded to the added N", "place": "0.3 Å outside the electrode's outer plane at interface 1", "bonds_angstrom": {"N302": 1.744, "N111": 2.156, "N127": 2.156, "N122": 2.186, "N121": 2.195, "N99": 2.551}, "bader_charge": 1.94, "Ti 2p shift, eV": {"r²SCAN": 0.09, "LAK": 0.14, "PBEsol": -0.05}, "parts_of_PBEsol's_shift_eV": {"initial_state": -0.78, "final_state": 0.73}, "Ti 2p₃/₂ binding energy from the Fermi level, eV": {"r²SCAN": 455.15, "LAK": 455.07, "PBEsol": 455.46}, "change_eV": {"r²SCAN": -0.77, "LAK": -0.76, "PBEsol": -0.77}, "parts_of_PBEsol's_change_eV": {"initial_state": -1.01, "final_state": 0.24}}, {"atom": "Hf199", "which": "bonded to the added N", "place": "3.4 Å into the amorphous HfO₂ from the electrode's outer plane at interface 1", "bonds_angstrom": {"O209": 2.055, "O293": 2.122, "O236": 2.179, "O145": 2.228, "O188": 2.289, "O265": 2.327, "O294": 2.342, "N302": 2.749}, "bader_charge": 2.74, "Hf 4f shift, eV": {"r²SCAN": 0.54, "LAK": 0.54, "PBEsol": 0.51}, "parts_of_PBEsol's_shift_eV": {"initial_state": 0.69, "final_state": -0.18}, "Hf 4f binding energy from the Fermi level, less that of gaseous HfF₄ from the vacuum, eV": {"r²SCAN": -8.24, "LAK": -8.11, "PBEsol": -8.28}, "its_gain_of_electrons_with_the_hole_in_r²SCAN": 0.26, "change_eV": {"r²SCAN": -0.06, "LAK": -0.08, "PBEsol": -0.06}, "parts_of_PBEsol's_change_eV": {"initial_state": -0.07, "final_state": 0.01}}, {"atom": "O145", "which": "3.4 Å from the defect's centre", "place": "4.9 Å into the amorphous HfO₂ from the electrode's outer plane at interface 1", "bonds_angstrom": {"Hf134": 2.189, "Hf199": 2.228, "Hf157": 2.243, "Hf210": 2.317}, "bader_charge": -1.38, "O 1s shift, eV": {"r²SCAN": 0.04, "LAK": 0.03, "PBEsol": 0.04}, "parts_of_PBEsol's_shift_eV": {"initial_state": 0.1, "final_state": -0.06}, "O 1s binding energy from the Fermi level, eV": {"r²SCAN": 530.07, "LAK": 530.04, "PBEsol": 530.22}, "its_gain_of_electrons_with_the_hole_in_r²SCAN": 0.0, "change_eV": {"r²SCAN": -0.14, "LAK": -0.16, "PBEsol": -0.13}, "parts_of_PBEsol's_change_eV": {"initial_state": -0.12, "final_state": -0.01}}], "near_atoms_angstrom": {"N302": [0.0, 0.0, 0.0], "Ti129": [0.08, 0.16, -1.73], "Hf164": [0.26, -2.06, 0.5], "Hf199": [-0.31, 2.41, 1.29], "O212": [0.54, -1.45, 2.34], "O294": [-2.17, 1.84, -0.02], "N127": [0.49, -1.92, -2.16], "O220": [-1.61, -2.47, -0.29], "O192": [2.35, -1.83, -0.14], "N111": [-1.98, -0.22, -2.25], "N121": [2.2, 0.59, -2.14], "O209": [-1.5, 1.21, 2.47], "O188": [1.51, 2.75, -0.06], "N122": [-0.31, 2.26, -2.18], "Hf266": [-3.01, 0.54, 1.35], "O145": [0.93, 1.45, 2.88], "O283": [-2.46, -1.33, 1.92]}, "PBEsol's initial-state changes of the near atoms' lines, with no hole, eV": {"Ti129 2p": -1.01, "Hf164 4f": -0.17, "Hf199 4f": -0.07, "O212 1s": -0.14, "O294 1s": 0.0, "N127 1s": 0.06, "O220 1s": -0.18, "O192 1s": -0.01, "N111 1s": -0.13, "N121 1s": -0.08, "O209 1s": -0.11, "O188 1s": 0.04, "N122 1s": -0.06, "Hf266 4f": -0.24, "O145 1s": -0.12, "O283 1s": -0.08}}], "agreement_of_the_functionals_on_the_changes": {"margin": 0.1, "all methods": {"on_each_atom's_sign": {"agree": 2, "disagree": 0, "too_close_to_tell": 1}, "on_each_pair's_order": {"agree": 2, "disagree": 0, "too_close_to_tell": 1}}, "LAK against r²SCAN": {"on_each_atom's_sign": {"agree": 2, "disagree": 0, "too_close_to_tell": 1}, "on_each_pair's_order": {"agree": 2, "disagree": 0, "too_close_to_tell": 1}, "mean_difference": -0.01, "mean_absolute_difference_as_percent_of_the_mean_size": 5.2, "mean_absolute_difference_in_changes_between_atoms_as_percent_of_their_mean_size": 4.2}, "PBEsol against r²SCAN": {"on_each_atom's_sign": {"agree": 2, "disagree": 0, "too_close_to_tell": 1}, "on_each_pair's_order": {"agree": 2, "disagree": 0, "too_close_to_tell": 1}, "mean_difference": 0.00333, "mean_absolute_difference_as_percent_of_the_mean_size": 1.0, "mean_absolute_difference_in_changes_between_atoms_as_percent_of_their_mean_size": 1.4}}, "median minutes for one hole on 32 CPUs, with each functional starting from the last one's orbitals": {"PBEsol": 15.9, "r²SCAN": 11.2, "LAK": 10.2}, "run_times": ["single points of the ground state in VASP, in PBEsol, then r²SCAN, then LAK, 2 runs (301 atoms): 2,019 to 3,814 s each on 32 vCPUs (AMD EPYC, Intel Xeon).", "single points with a core hole in VASP, in PBEsol, then r²SCAN, then LAK, 15 runs (301 atoms): 1,493 to 5,316 s each on 32 vCPUs (AMD EPYC, Intel Xeon)."]}